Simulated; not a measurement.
{"formula": "LaRhBi2", "space_group": "I4/mmm", "property": "electric field gradients and quadrupole couplings", "method": {"name": "r²SCAN+rVV10", "program": "dft", "known_error": "In our tests on 74 crystals, none a known magnet or with a U, 83 quadrupole couplings lay typically 10% from the measured ones, but small ones can be far off, and in four salts with nearly degenerate d orbitals Fe's Mössbauer splittings were mostly 1.6 to 3 times too large."}, "notes": ["The gradients are for atoms at rest. Vzz is the tensor's principal value of largest size. A coupling is the size of eQVzz/h, for the isotope's tabulated quadrupole moment Q (Stone, IAEA, INDC(NDS)-0833, 2021, and for Bi arXiv:2503.19488). A site's number counts its element's sites in the structure's order. The gradients are calculated with harder PAW data than usual, which can change the gradients at elements other than Bi by about a tenth.", "Spin–orbit coupling is left out, which can move the gradients at and beside Bi. In our tests it moved some heavy elements' by next to nothing, and Bi's in Bi₂Se₃ by over half.", "The gradients are those of the magnetic state, whose order, uneven filling of the orbitals or slight distortion can give a site a gradient or an asymmetry that the structure's symmetry forbids. Where it makes a site's atoms differ, the largest is given. An NQR line leaves out the hyperfine field of that order, which would split it.", "The remaining notes are on the crystal's structure and ground state.", "The magnetic orders were compared without spin–orbit coupling, which is strong on Rh, and can change which is lowest."], "caution": "Some of these results are doubtful; see the notes after them.", "values": {"sites": {"La": {"Vzz_1e21_V_per_m2": -2.8, "asymmetry": 0.0, "isotope": "139La", "quadrupole_coupling_size_MHz": 14.0, "highest_NQR_line_MHz": 2.99}, "Rh": {"Vzz_1e21_V_per_m2": -1.89, "asymmetry": 0.0}, "Bi1": {"Vzz_1e21_V_per_m2": -79.4, "asymmetry": 0.48, "Vzz_axis": "along c", "isotope": "209Bi", "quadrupole_coupling_size_MHz": 810, "highest_NQR_line_MHz": 132}, "Bi2": {"Vzz_1e21_V_per_m2": 14.2, "asymmetry": 0.0, "Vzz_axis": "along c", "isotope": "209Bi", "quadrupole_coupling_size_MHz": 145, "highest_NQR_line_MHz": 24.2}}}, "structure": {"cell": {"a": 4.618, "c": 19.899}, "sites": [["La", "4e", 0, 0, 0.1307], ["Rh", "4d", 0, 0.5, 0.25], ["Bi", "4c", 0, 0.5, 0], ["Bi", "4e", 0, 0, 0.3245]], "relaxed_in": "r²SCAN+rVV10", "starting_structure": "a calculated one from the Alexandria database"}, "ground_state": {"method": "r²SCAN+rVV10", "program": "dft", "energy_above_hull_meV_per_atom": 31, "magnetic_order": "ferromagnetic", "kind_of_order_is_decided_in_this_method": false}, "notes_on_the_results": {"notes": ["By Löwdin's projections, Bi1's p orbital along the axis of Vzz holds 1.35 electrons, and the two across it 1.00 each on average; Bi2's p orbital along the axis of Vzz holds 1.10 electrons, and the two across it 1.14 each on average. These counts move charge from anions to cations, so they compare only between sites with like neighbours, and to about 0.03 electron. In our tests such counts followed large changes of a gradient, but not always those of about 10%.", "At La and Rh, a coarser mesh of k-points may change the gradient by up to a quarter, or by 0.04 × 10²¹ V/m² where it is small.", "The remaining notes are on the crystal's structure and ground state.", "Another structure of this formula, one from Alexandria in space group P4/nmm, lies 11 meV per atom below the crystal.", "The magnetic order is undecided, since the lowest states are too close to rank with confidence. DFT often gives a metal weak moments that the real one lacks, so this one's may not be real."]}, "run_times": {"this_property": ["r²SCAN+rVV10 single point with electric field gradients, 2 runs (8 atoms, spin-polarised, 800 eV cutoff): 1.8 min (1,125 k-points) and 2.8 min (1,944 k-points) on 16 vCPUs (AMD EPYC).", "r²SCAN+rVV10 single point (8 atoms, 512 k-points, spin-polarised): 36 s on 16 vCPUs (AMD EPYC).", "Together these used 83 vCPU-minutes."]}}